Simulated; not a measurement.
{"formula": "K3Sc2NpTe6", "space_group": "C2/m", "property": "Bader charges", "method": {"name": "r²SCAN+rVV10, with Bader's analysis of the density", "program": "our DFT code", "known_error": "In our tests on over 100 crystals, our DFT code's and VASP's mean charges of an element differed by 0.01 e in the median, and by about 0.3 e at most, in perchlorates, where our DFT code's match a calculation with all the electrons."}, "notes": ["A Bader charge is not an oxidation state: in a salt it's usually smaller, and in an alloy it also counts how the atoms share the space.", "Our own script averages the atoms' charges, and gives any maximum of the density on a bond between two like atoms of a non-metal or metalloid to those atoms.", "The values leave out spin–orbit coupling.", "The remaining notes are on the crystal's structure and ground state.", "A partly filled 5f shell has several states in r²SCAN, and a calculation can end in one that is up to 0.1 eV per atom above the lowest, with another gap and another ranking of the magnetic orders.", "The ground state's moments on neptunium are the spins alone, without the orbital moments that spin–orbit coupling brings. The real moments on neptunium, and their order, may be quite different, or they may vanish.", "The ground state's band edges weren't searched for again with spin–orbit coupling, so its gap with that may be too wide. The ground state's two gaps alone don't show whether spin–orbit coupling has inverted the bands.", "With moments on an open 5f shell, the gap in r²SCAN+rVV10 was typically one to two thirds of HSE06's in our tests, both without spin–orbit coupling, which may narrow them.", "With spin–orbit coupling a gap in r²SCAN+rVV10 is usually too narrow, unless the bands are inverted, so it needn't be nearer the real one than the gap without.", "r²SCAN+rVV10 can choose the wrong magnetic order, or give one to a crystal that really has none."], "caution": "The crystal's structure or ground state is in some doubt; see the notes after the results.", "values": {"mean_charges_e": {"K": 0.79, "Sc": 1.72, "Np": 1.67, "Te": -1.25}, "mean_basin_volumes_Å3": {"K": 22.2, "Sc": 12.2, "Np": 23.6, "Te": 48.1}}, "structure": {"cell": {"a": 7.586, "b": 13.162, "c": 8.472, "beta": 107.51}, "sites": [["K", "2a", 0, 0, 0], ["K", "4g", 0, 0.3391, 0], ["Sc", "4h", 0, 0.1677, 0.5], ["Np", "2d", 0, 0.5, 0.5], ["Te", "4i", 0.2172, 0, 0.7041], ["Te", "8j", 0.2442, 0.3245, 0.7062]], "relaxed_in": "r²SCAN+rVV10", "starting_structure": "a calculated one from the Alexandria database"}, "ground_state": {"method": "r²SCAN+rVV10", "program": "our DFT code", "energy_above_hull_meV_per_atom": 0, "magnetic_order": "antiferromagnetic"}, "notes_on_the_results": {"notes": ["The remaining notes are on the crystal's structure and ground state.", "In its magnetic order, a distortion strains the crystal by up to 0.2%, which is averaged out in the structure that is given."]}, "run_times": {"this_property": ["Our DFT code, r²SCAN+rVV10 single point with Bader charges (24 atoms, 60 k-points, spin-polarised): 7.2 min on 16 vCPUs (Intel Xeon)."]}}